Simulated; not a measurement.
{"formula": "Cu2SiSe3", "space_group": "Cc", "property": "Seebeck coefficient against doping and temperature", "of": {"carriers": "electrons"}, "method": {"name": "Boltzmann equation at a constant relaxation time, on r²SCAN's bands with spin–orbit coupling", "program": "The DFT code and BoltzTraP2 26.3.1", "known_error": "In our tests on 18 doped crystals with gaps under 1 eV in r²SCAN, it missed 76 measured coefficients by 24 μV/K in the median, and nine in ten by under 100."}, "notes": ["BoltzTraP2 interpolated the bands from 368 k-points that symmetry leaves distinct, and misses further points near the edges by about 2 meV.", "Each mass is that of one parabolic band with as many electrons and the same conductivity or Seebeck coefficient. Those are of the electrons alone, and count the undoped crystal's own among them.", "The values without an axis are for grains of all orientations side by side. In so low a symmetry the axes are the conductivity's principal ones, which are found anew at each doping and temperature.", "While one sign of carrier conducts, the coefficient depends on how the relaxation time changes with energy, and not on its length. The second set of values has scattering in proportion to the density of states, which in doped crystals missed measurements by more, nearly always falling short, and sometimes had the wrong sign.", "Doping only moves the Fermi level in the static crystal's bands, which is crude at 10²¹ per cm³. Phonon drag and polarons are left out, and whether the crystal can be so doped or so heated isn't calculated.", "The remaining notes are on the crystal's structure and ground state.", "r²SCAN puts Cu's and Ag's filled d levels too high, so such a compound's gap is typically 0.6 to 1.1 eV too narrow, and can close."], "caution": "Some of these results are doubtful; see the notes after them.", "values": {"net_doping_per_cm3": [1e+18, 1e+19, 1e+20, 1e+21], "seebeck_coefficient_microvolt_per_K": {"300 K": [-239, -89, -48, null], "600 K": [-342, -170, -103, null], "900 K": [-320, -261, -158, -89]}, "seebeck_coefficient_with_scattering_by_density_of_states_microvolt_per_K": {"300 K": [-181, -42, 47, null], "600 K": [-268, -93, 29, null], "900 K": [-302, -152, -6, 56]}, "seebeck_coefficient_by_axis_microvolt_per_K": {"best conducting": {"300 K": [-240, -91, -55, null], "600 K": [-347, -176, -116, null], "900 K": [-305, -274, -176, -96]}, "second": {"300 K": [-237, -88, -44, null], "600 K": [-342, -169, -98, null], "900 K": [-345, -260, -150, -83]}, "third": {"300 K": [-239, -86, -39, null], "600 K": [-335, -160, -79, null], "900 K": [-324, -239, -126, -68]}}, "conductivity_over_relaxation_time_1e18_per_ohm_m_s": {"300 K": [0.19, 1.6, 8.5, null], "600 K": [0.16, 1.4, 7.5, null], "900 K": [0.18, 0.99, 6.2, 29]}, "conductivity_over_relaxation_time_by_axis_1e18_per_ohm_m_s": {"best conducting": {"300 K": [0.25, 2.2, 13, null], "600 K": [0.21, 1.9, 11, null], "900 K": [0.26, 1.4, 9.6, 54]}, "second": {"300 K": [0.16, 1.3, 6.7, null], "600 K": [0.13, 1.1, 6.0, null], "900 K": [0.14, 0.82, 5.0, 21]}, "third": {"300 K": [0.16, 1.3, 5.9, null], "600 K": [0.13, 1.1, 5.1, null], "900 K": [0.13, 0.74, 4.1, 14]}}, "undoped_seebeck_coefficient_microvolt_per_K": {"600 K": -350, "900 K": -227}, "undoped_seebeck_coefficient_with_scattering_by_density_of_states_microvolt_per_K": {"600 K": -534, "900 K": -344}, "undoped_seebeck_coefficient_by_axis_microvolt_per_K": {"best conducting": {"600 K": -254, "900 K": -180}, "second": {"600 K": -425, "900 K": -285}, "third": {"600 K": -458, "900 K": -262}}, "undoped_conductivity_over_relaxation_time_1e18_per_ohm_m_s": {"600 K": 0.0077, "900 K": 0.12}, "undoped_conductivity_over_relaxation_time_by_axis_1e18_per_ohm_m_s": {"best conducting": {"600 K": 0.011, "900 K": 0.18}, "second": {"600 K": 0.0059, "900 K": 0.092}, "third": {"600 K": 0.0058, "900 K": 0.086}}, "undoped_carriers_of_each_sign_per_cm3": {"600 K": 4e+16, "900 K": 8.9e+17}, "fermi_level_above_the_conduction_band_bottom_eV": {"300 K": [0.0, 0.11, 0.34, null], "600 K": [-0.07, 0.07, 0.29, null], "900 K": [-0.16, 0.0, 0.23, 0.49]}, "conductivity_mass_in_electron_masses": {"300 K": [0.15, 0.17, 0.33, null], "600 K": [0.18, 0.2, 0.38, null], "900 K": [0.26, 0.29, 0.45, 0.96]}, "seebeck_mass_in_electron_masses": {"300 K": [0.13, 0.15, 0.35, null], "600 K": [0.15, 0.17, 0.4, null], "900 K": [0.23, 0.25, 0.47, 1.0]}, "highest_power_factor_over_relaxation_time_1e10_W_per_m_K2_s": {"300 K": 7.1, "600 K": 18, "900 K": 26}, "doping_at_that_power_factor_per_cm3": {"300 K": 7e+20, "600 K": 6e+20, "900 K": 6e+20}, "seebeck_coefficient_at_that_power_factor_microvolt_per_K": {"300 K": -52, "600 K": -88, "900 K": -112}, "with_a_coefficient_of_at_least_100_microvolt_per_K": {"highest_power_factor_over_relaxation_time_1e10_W_per_m_K2_s": {"300 K": 1.4, "600 K": 15}, "doping_at_that_power_factor_per_cm3": {"300 K": 4e+18, "600 K": 3e+20}, "seebeck_coefficient_at_that_power_factor_microvolt_per_K": {"300 K": -134, "600 K": -100}}, "gap_of_these_bands_eV": 0.66}, "structure": {"cell": {"a": 6.676, "b": 11.727, "c": 6.681, "beta": 108.48}, "sites": [["Cu", "4a", 0, 0.0867, 0], ["Cu", "4a", 0.0088, 0.2548, 0.5013], ["Si", "4a", 0.0262, 0.4151, 0.0227], ["Se", "4a", 0.3828, 0.4152, 0.1217], ["Se", "4a", 0.3876, 0.0786, 0.143], ["Se", "4a", 0.3875, 0.2418, 0.6251]], "relaxed_in": "r²SCAN", "starting_structure": "a calculated one from the Materials Project"}, "ground_state": {"method": "r²SCAN", "program": "dft", "energy_above_hull_meV_per_atom": 19, "magnetic_order": "none"}, "notes_on_the_results": {"notes": ["The undoped crystal's own electrons and holes change the coefficient by 10 μV/K or more up to 10¹⁸ per cm³ at 900 K, and the second set's often at heavier doping and lower temperature too. Those values hang on the gap, and on giving electrons and holes the same relaxation time. r²SCAN usually makes a gap too narrow. HSE06 gives these bands a gap of 1.37 eV.", "The bands have a gap of 0.66 eV, against a gap of 0.68 eV without spin–orbit coupling.", "Within 0.3 eV of their bottom, the conduction bands have minima at Γ (one valley).", "The undoped values hang on the gap, and the coefficient above all on the assumption that electrons and holes have the same relaxation time. At 600 K they hold only for a perfect crystal, since a real one's defects can outnumber so few carriers. At 300 K the gap is too wide for the sums to give them.", "A null Seebeck coefficient at one doping is where the Fermi level would lie over 0.5 eV beyond the gap, which wasn't calculated.", "The highest power factor is sought among the dopings of 10¹⁷ to 10²¹ per cm³ that give the coefficient the carriers' own sign, and leave the Fermi level within 0.5 eV of the gap. At 300 and 600 K its coefficient is under 100 μV/K in size, so the carriers' own conduction of heat would leave a poor thermoelectric."]}, "run_times": {"this_property": ["r²SCAN+SOC single point with band energies, 4 runs (12 atoms, 80 k-points): from 42 s (bands at 26 k-points) to 1.8 min (bands at 161 k-points) on 16 vCPUs (AMD EPYC), summing to 5.0 min.", "BoltzTraP2, band interpolation and Boltzmann transport (12 atoms, 16 bands, 368 irreducible k-points): 43 s on 4 vCPUs (AMD EPYC).", "BoltzTraP2, band interpolation and search for valleys (12 atoms, 16 bands, 368 irreducible k-points): 27 s on 4 vCPUs (AMD EPYC).", "Together these used 85 vCPU-minutes."]}}